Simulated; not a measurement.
{"property": "adsorption energy beyond DFT", "adsorbate": "Hacac", "adsorbate_name": "acetylacetone (enol)", "adsorbate_formula": "C5H8O2", "surface": "bare monoclinic HfO₂(001)", "series": ["Adsorption of Hacac on bare HfO₂, changing its form and face", "Adsorption of Hacac on monoclinic HfO₂(001), changing how the surface is ended"], "definition": "The energy of the slab with one adsorbate, less those of the relaxed clean slab and the free adsorbate, so that a negative one means binding. It has no zero-point, thermal or spin–orbit term.", "slab": "The slab was cut from the bulk crystal, with 4 trilayers, of which the lowest is held. Its back is bare and relaxed. Its cell has 64 O and 32 Hf, and one adsorbate on one side, which is 0.95 per nm².", "structures": "A value beyond DFT is from single points on r²SCAN+rVV10's lattice and structures, and not at its own minimum. The structure with the adsorbate is the lowest found in which it stays whole, from poses that learned potentials proposed. 2 of its O are each bonded to 1 Hf of the surface; 1 of its C is bonded to 1 O of the surface. Within the adsorbate 1 O–H bond opened and 1 O–H bond formed. Within the slab 1 Hf–O bond opened and 1 Hf–O bond formed.", "methods": {"RPA": "Exact exchange and the RPA's correlation on PBEsol's orbitals, with PAW, cutoffs of 570 eV for the orbitals and 200 eV for the response, and the DFT code's own corrections for that cutoff and for the mesh. It takes the whole slab, without spin, in a cell 24 Å high, with the Γ point, and the free adsorbate in a box. rSE adds renormalised single excitations.", "the functionals": "Plane-wave PAW DFT, with a dipole correction and Gaussian smearing of 0.01 eV, extrapolated to none. r²SCAN+rVV10 relaxed the slabs at a cutoff of 570 eV with the Γ point. rev-vdW-DF2, RPBE-D3, HSE06-D3 and ωB97M-V are self-consistent single points on those structures, at 510 eV (570 for ωB97M-V). D3 is the dftd3 library's, with zero damping for RPBE and Becke–Johnson damping for HSE06. The free adsorbate is in a box, at Γ, relaxed from a conformer that the learned potential OrbMol chose. The DFT code's cutoffs are the middle of a smooth edge, and its single points have its search for lower electronic states. The slab's runs have no spin, and that with the adsorbate was tested for a magnetic state."}, "known_errors": {"beyond DFT": "This sort of face and adsorbate is unchecked against measurements. Against 13 measured energies of small molecules on bare TiO₂, RPA+rSE erred by 0.23 eV (29%) on average, nearly all by binding too strongly, which missed our marks; RPA erred by 0.06 eV (8%) on average, which met our marks; r²SCAN+rVV10 erred by 0.14 eV (18%) in the same cases. rSE can overshoot in bonds to a metal with an empty d shell. In 76 adsorptions on covalent faces, mostly weak ones (with a median of 0.4 eV), correcting a cluster to CCSD(T) moved RPA+rSE by 0.03 eV (6%) on average, and the RPA alone lay 0.09 eV (17%) from the result. In tests of convergence alone, a finer mesh or a higher response cutoff moved the RPA by 0.01 eV (1%) on average.", "the functionals": "Against 25 measured energies of small molecules on bare MgO, TiO₂ and ZnO, r²SCAN+rVV10 passed our check. It missed them by 0.12 eV on average (20% of their mean), always binding too strongly, and changes between like cases by 0.08 eV (23%). The other methods' errors in the energies were 9% in rev-vdW-DF2, 17% in RPBE-D3, 24% in HSE06-D3 and 19% in ωB97M-V. In 76 adsorptions of molecules on silicon and, less often, its oxide and nitride, mostly weak ones, the mean differences from our values corrected to CCSD(T) were 8% (0.05 eV) for r²SCAN+rVV10, 10% for rev-vdW-DF2, 12% for ωB97M-V, 15% for RPBE-D3 and 17% for HSE06-D3. In 70 random cases, two searches that were at least as thorough as this one differed by over 0.05 eV in five (by up to 1.2 eV, or about 50%), and in a sixth only one of them found a minimum with the molecule whole. So a lower structure is missed in a few per cent or more. In 25 cases, 1.3 to 2 times the area moved the energy by 0.02 eV on average (1%), and 0.19 at most. In 27 cases on nine crystalline faces, a slab half as thick again moved it by 0.01 eV on average (1%) and 0.08 at most, but on rutile TiO₂(110) the thickness moved it by up to 0.3 eV (12%)."}, "notes": ["The energies here count from a higher, metastable form.", "In r²SCAN+rVV10 the search also met a lower product of a reaction, so the whole adsorbate is at best metastable."], "adsorption_energy_eV": {"RPA+rSE": -2.86, "RPA": -2.81, "r²SCAN+rVV10": -2.82, "rev-vdW-DF2": -2.3, "RPBE-D3": -1.81, "HSE06-D3": -2.95, "ωB97M-V": -3.05}, "agreement": "All the methods agree on the sign.", "parts_of_RPA+rSE_eV": {"without_correlation": -1.7, "RPA_correlation": -1.11, "single_excitations": -0.05}, "structure": {"about": "In Å, from the slab's nearest atom, with z along the outward normal.", "cell_ang": [[10.179, 0.0, 0.0], [0.0, 10.368, 0.0], [0.0, 0.0, 31.0]], "adsorbate": ["C 0.22 -1.12 2.13", "C -0.69 -0.34 1.21", "O -1.71 -1.26 0.67", "C -1.30 0.82 1.90", "C -2.46 1.39 1.55", "C -3.05 2.58 2.21", "O -3.16 0.89 0.50", "H 0.61 -2.00 1.63", "H -0.34 -1.41 3.02", "H 1.04 -0.46 2.43", "H -0.74 1.24 2.73", "H -3.07 3.43 1.52", "H -4.09 2.38 2.49", "H -2.48 2.86 3.09", "H -2.52 -0.71 0.58"], "nearest_atoms_of_the_slab": ["O 0.00 0.00 0.00", "Hf -4.09 1.68 -1.08", "O 0.30 -2.94 -0.34", "Hf -0.65 -1.51 -1.37", "O -5.22 2.94 -0.17", "O -2.43 -2.41 -1.83", "O -2.36 5.37 -0.47", "O -2.64 2.77 -1.83", "O -4.99 -2.42 -0.25", "O -4.56 0.01 -2.19", "O 0.07 2.87 -0.28", "Hf 1.20 1.40 -1.10", "Hf -1.15 4.04 -1.33", "Hf -3.77 -3.68 -1.15", "O 2.94 0.29 -0.60", "O -1.80 -0.29 -2.99", "Hf 1.58 -3.96 -1.36", "O 0.67 -0.15 -2.43"]}, "run_times": ["the RPA on PBEsol's orbitals, in the DFT code, 2 runs (96 to 111 atoms): 47 to 54 s each on one H200.", "the RPA on PBEsol's orbitals, for the free adsorbate, in the DFT code (15 atoms): 66 s on one H100."]}